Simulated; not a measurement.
{"formula": "Sr2CoRu3Si4", "space_group": "P-4m2", "property": "optical response and colour of a metal", "method": {"name": "r²SCAN", "program": "dft", "known_error": "In our tests on 21 metals, its reflectance near 633 nm missed the measured one by 4 percentage points in the median, but by 19 to 28 in copper, TiN and AuAl₂, and in an earlier test by 38 in VN."}, "notes": ["The spectrum is that of independent particles, without local fields or spin–orbit coupling. The free electrons' damping isn't calculated, but taken as 0.1 eV. The transitions between bands are smeared by 0.1 eV, and their lifetimes, which would smooth peaks and dips, are left out.", "A reflectance is a flat surface's at normal incidence, and the colour is that of its mirror reflection in daylight. They and ε are means over polarisations. The film is free-standing and has that mean ε, and the sunlight is AM1.5G. The sphere is far smaller than the wavelength, and a value for a range is a mean over photon energy.", "The lowest plasmon is taken as the first energy at which ε₁ rises through zero with an ε₂ under 2, or under 5 if that zero is sharp. The strongest peak of energy loss can lie far higher. Over 8 eV ε₁ often grazes zero, so the plasmon can be many eV wide, and another zero could have counted. Its energy hasn't been tested against measurement.", "The remaining notes are on the crystal's structure and ground state.", "r²SCAN puts the magnetic metals Cr, Fe and Co too low in energy beside many of their compounds, so one that has been made can seem unstable, most of all where that element is among its competing phases."], "values": {"unscreened_plasma_energy_of_free_electrons_eV": 3.27, "least_unscreened_plasma_energy_over_polarisations_eV": 3.08, "polarisation_of_plasmon_and_onset": "along c", "lowest_plasmon_eV": 14.55, "interband_onset_eV": null, "reflectance_percent": {"450 nm": 40, "550 nm": 42, "633 nm": 39, "650 nm": 40}, "permittivity_at_633_nm": {"ε1": 3.9, "ε2": 12}, "interband_ε2": {"0.5 eV": 24, "0.75 eV": 29, "1 eV": 23, "1.25 eV": 18, "1.5 eV": 14, "2 eV": 12, "3 eV": 9.9, "5 eV": 8.1}, "colour_CIELAB": {"L*": 70, "a*": -3, "b*": 1, "C*": 3}, "sunlight_absorbed_by_an_opaque_piece_percent": 52, "daylight_through_a_10_nm_film_percent": 34, "width_of_hyperbolic_range_eV": 0.0, "absorption_of_a_small_sphere_in_water_um2_per_um3": {"400 to 700 nm": 17, "700 to 1350 nm": 8.6}, "mean_interband_ε2_from_800_to_2500_nm": 22}, "structure": {"cell": {"a": 4.159, "c": 10.339}, "sites": [["Sr", "2g", 0, 0.5, 0.2485], ["Co", "1a", 0, 0, 0], ["Ru", "1b", 0.5, 0.5, 0], ["Ru", "1c", 0.5, 0.5, 0.5], ["Ru", "1d", 0, 0, 0.5], ["Si", "2g", 0, 0.5, 0.605], ["Si", "2g", 0, 0.5, 0.8971]], "relaxed_in": "r²SCAN", "starting_structure": "a calculated one, made by putting other elements into a structure from the Materials Project or the Crystallography Open Database and relaxing it with the learned potential PET-OMat"}, "ground_state": {"method": "r²SCAN", "program": "dft", "energy_above_hull_meV_per_atom": 34, "magnetic_order": "none"}, "notes_on_the_results": {"notes": ["The free electrons' plasma energy is 3.27 eV (3.1 across c and 3.6 along c). The plasmon is given for light polarised along c, where the crystal conducts best. That polarisation's ε₁ first rises through zero at 1.54 eV, but with an ε₂ of 8.2 that is too damped to count as a plasmon. The lowest zero that is sharp, or has little loss, is the plasmon at 14.55 eV.", "For light polarised along c, the ε₂ of the transitions between bands is already over 1 at 0.3 eV, the lowest energy that is looked at, so no onset is given. A clear window, in which it stays under 1 just above the plasmon, is looked for only where the plasmon lies under 5 eV.", "At 633 nm, by axis, ε is 4.3 + 14i across c and 3.2 + 7.2i along c. Depending on the polarisation, it reflects 44% across c and 31% along c, a contrast of 13 points.", "The absorption of a small sphere of it in water has no strong, clear peak between 0.5 and 5 eV, but rises to 56 μm² per μm³ by 5 eV. The sphere's plasmon needs ε₁ near −3.5 and a small ε₂.", "From 5.47 eV to 6.58 eV, ε₁ is negative for one polarisation and positive for another, and that is the widest of several such stretches. But to count as hyperbolic it has to be larger in size than ε₂ in both, and no such range is 0.05 eV wide. Within that stretch it comes nearest at 6.11 eV, where ε is 0.78 + 4.3i across c and −1.1 + 6.0i along c."]}, "run_times": {"this_property": ["r²SCAN single point with independent-particle optics (10 atoms, 384 k-points, 83 empty bands, k·p interpolation between the k-points): 26 min on 4 vCPUs (AMD EPYC)."]}}